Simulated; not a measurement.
{"formula": "LaMgCu2Al", "space_group": "I-4m2", "property": "relaxed structure and formation energy", "method": {"name": "r²SCAN", "program": "dft", "known_error": "On alloys and other crystals with few anions or none in our tests, it missed measured formation enthalpies by 0.05 eV per atom and volumes by 1.5% on average. Its competing phases and elements may have used any of our builds. Put on one zero, their energies agreed within 0.13 meV per atom in nine of ten, but about one magnetic run in fifty ended in another state."}, "notes": ["A learned potential took the relaxation's first steps, and DFT finished it. No distortion of lower symmetry was looked for, except any that an order of spins or orbitals brings, so the crystal may be unstable against one.", "The hull is built from a list of measured and predicted phases of these elements, in the same method. Most of those were relaxed by a learned potential and then loosely by DFT, which in a few left the potential's cell as it was.", "In our tests the cohesive energies of 22 transition metals missed by 0.4 eV per atom on average, and a compound carries its elements' errors in proportion.", "The states at the Fermi level are averaged over about 0.1 eV.", "The formation energy is relative to double hcp La, hcp Mg, fcc Cu and fcc Al.", "Our list of phases has no other structure of this formula, so none was compared."], "caution": "Some of these results are doubtful; see the notes after them.", "structure": {"cell": {"a": 4.201, "c": 11.211}, "sites": [["La", "2a", 0, 0, 0], ["Mg", "2c", 0, 0.5, 0.25], ["Cu", "4e", 0, 0, 0.3885], ["Al", "2d", 0, 0.5, 0.75]], "relaxed_in": "r²SCAN", "before_relaxation": {"source": "a calculated one from the Alexandria database", "space_group": "I-4m2", "cell": {"a": 4.169, "c": 11.506}, "sites": [["La", "2a", 0, 0, 0], ["Mg", "2c", 0, 0.5, 0.25], ["Cu", "4e", 0, 0, 0.3905], ["Al", "2d", 0, 0.5, 0.75]]}}, "values": {"formation_energy_eV_per_atom": -0.244, "energy_above_hull_meV_per_atom": 65, "cohesive_energy_eV_per_atom": 3.65, "band_gap_eV": 0.0, "states_at_fermi_level_per_eV_per_atom": 0.88, "unenhanced_sommerfeld_coefficient_mJ_per_K2_per_mol_of_atoms": 2.09, "density_g_per_cm3": 5.33, "volume_Å3_per_atom": 19.79, "magnetic_order": "none", "dimensions_of_bonding": 3, "is_polar": false, "nearest_neighbours_Å": {"Cu–Cu": 2.5, "Cu–Al": 2.61, "Mg–Cu": 2.61, "La–Cu": 3.22}, "neighbours": {"La": "8 Cu at 3.22 Å, 4 Mg at 3.50 Å and 4 Al at 3.50 Å", "Mg": "4 Cu at 2.61 Å, 4 Al at 2.97 Å and 4 La at 3.50 Å [distorted cuboctahedron]", "Cu": "1 Cu at 2.50 Å, 2 Mg at 2.61 Å, 2 Al at 2.61 Å and 4 La at 3.22 Å", "Al": "4 Cu at 2.61 Å, 4 Mg at 2.97 Å and 4 La at 3.50 Å [distorted cuboctahedron]"}, "lowest_mixture_of_other_formulas": [{"formula": "LaCu3Al2", "space_group": "Cmmm", "share_of_atoms": 0.6, "formation_energy_eV_per_atom": -0.401, "structure_is_from": "the Materials Project"}, {"formula": "LaMg2Cu", "space_group": "Cmcm", "share_of_atoms": 0.4, "formation_energy_eV_per_atom": -0.171, "structure_is_from": "OQMD"}], "energy_above_that_mixture_meV_per_atom": 65}, "notes_on_the_results": {"notes": ["In a separate calculation of its elastic constants at 0 K, a strain lowered the structure's energy, so it came out mechanically unstable. These values are for it undistorted.", "No lower state came from starting with parallel or opposed spins."]}, "run_times": {"relaxation_and_ground_state": ["The learned potential PET-MAD, first guess at the structure, which DFT may not use (5 atoms): 14 s on 4 vCPUs (AMD EPYC).", "r²SCAN single point, 10 runs: from 7 s (5 atoms, 400 k-points, light settings) to 25 s (10 atoms, 196 k-points, spin-polarised, light settings) on 4 vCPUs (AMD EPYC), summing to 2.2 min.", "r²SCAN single point (10 atoms, 288 k-points, spin-polarised, light settings): 14 s on 16 vCPUs (AMD EPYC).", "r²SCAN relaxation (5 atoms, 400 k-points, 5 steps): 14 s on 4 vCPUs (AMD EPYC).", "r²SCAN single point with band energies (5 atoms, 512 k-points, bands at 187 k-points): 18 s on 4 vCPUs (AMD EPYC).", "Together these used 16 vCPU-minutes."]}}